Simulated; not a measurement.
{"formula": "Mg2VO3", "space_group": "P-3m1", "property": "core-level binding energy in X-ray photoemission", "of": {"line": "Mg 2p3/2"}, "method": {"name": "HSE06 without the valence electrons' spin–orbit coupling, with a core electron taken out of one atom in a supercell of 96 atoms, and the valence electrons relaxed (ΔSCF)", "program": "dft", "known_error": "In our tests without moments, this calculation in HSE06 missed 25 measured lines of B to Ti by 0.45 eV on average, mostly on the low side."}, "notes": ["The spins were started in the crystal's antiferromagnetic order, but without its U.", "Counted from the valence band's top, an energy tells as much of that top as of the atom's charge, and a spectrum that is counted from the Fermi level would lie higher.", "The energies are the calculation's own, with no measured line to set their scale. In the supercell, the DFT code's search for a lower state of the electrons was off. Satellites, vibrations and surfaces are left out.", "The remaining notes are on the crystal's structure and ground state.", "In our tests on oxides, the gap in r²SCAN with a U missed measured ones by 0.5 eV on average, and was about as often too wide as too narrow.", "r²SCAN+U can choose the wrong magnetic order, or give one to a crystal that really has none."], "caution": "The crystal's structure or ground state is in some doubt; see the notes after the results.", "structure": {"cell": {"a": 2.983, "c": 7.427}, "sites": [["Mg", "2d", "1/3", "2/3", 0.3367], ["V", "1a", 0, 0, 0], ["O", "1b", 0, 0, 0.5], ["O", "2d", "1/3", "2/3", 0.8229]], "relaxed_in": "r²SCAN+U (U = 1 eV on V)", "starting_structure": "a calculated one from the Open Quantum Materials Database"}, "values": {"binding_energy_from_the_valence_band_top_eV": 50.08, "counted_from": "the valence band's top"}, "ground_state": {"method": "r²SCAN+U", "program": "dft", "energy_above_hull_meV_per_atom": 0, "magnetic_order": "antiferromagnetic"}, "notes_on_the_results": {"notes": ["The same calculation in plain r²SCAN gives 52.51 eV. Part of that difference is the core's own, and alike in all of the element's crystals.", "The hole leaves the supercell charged. The DFT code adds 0.50 eV for its periodic images, with the electrons' permittivity of 3.8 to 4.4 that it gives in PBEsol+U.", "The remaining notes are on the crystal's structure and ground state.", "The lowest calculated mixture of competing phases rests on the fitted energy of V, with which that metal's compounds are usually off by 0.1 eV for each of its atoms, and seldom by over 0.3. Alloys and other metal-rich compounds of V are left out in r²SCAN+U, and one of them might lower the mixture.", "A non-collinear magnetic order, of which none was calculated, is likely to be lower.", "In its magnetic order, a distortion strains the crystal by up to 0.3% and shifts atoms by up to 0.05 Å, which is averaged out in the structure that is given."]}, "run_times": {"this_property": ["HSE06 single point (24 atoms, 32 k-points, spin-polarised): 50 s on 16 vCPUs (AMD EPYC).", "PBEsol+U DFPT permittivity and Born charges with their ground state (24 atoms, 80 k-points, further k-points of its own for the field's response, spin-polarised): 57 s on 16 vCPUs (AMD EPYC).", "pydefect, image-charge correction: 2 s on 4 vCPUs (AMD EPYC).", "HSE06 ΔSCF core-level binding energy from a ground state and a core-hole run (96 atoms, 8 k-points, spin-polarised): 38 min on 32 vCPUs (AMD EPYC).", "r²SCAN+U single point (24 atoms, 32 k-points, spin-polarised): 18 s on 4 vCPUs (AMD EPYC).", "r²SCAN single point (24 atoms, 32 k-points, spin-polarised): 14 s on 4 vCPUs (AMD EPYC).", "r²SCAN ΔSCF core-level binding energy from a ground state and a core-hole run (96 atoms, 8 k-points, spin-polarised): 4.8 min on 16 vCPUs (AMD EPYC).", "Together these used 22 vCPU-hours."]}}